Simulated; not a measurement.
{"formula": "La4Zr3O12", "space_group": "P-1", "property": "Seebeck coefficient against doping and temperature", "of": {"carriers": "electrons"}, "method": {"name": "Boltzmann equation at a constant relaxation time, on r²SCAN's bands with spin–orbit coupling", "program": "The DFT code and BoltzTraP2 26.3.1"}, "notes": ["BoltzTraP2 interpolated the bands from 314 k-points that symmetry leaves distinct, and misses further points near the edges by about 1 meV.", "Each mass is that of one parabolic band with as many electrons and the same conductivity or Seebeck coefficient.", "While one sign of carrier conducts, the coefficient depends on how the relaxation time changes with energy, and not on its length. The second set of values has scattering in proportion to the density of states, which in doped crystals missed measurements by more, nearly always falling short, and sometimes had the wrong sign.", "The highest power factor is sought among the dopings of 10¹⁷ to 10²¹ per cm³ that give the coefficient the carriers' own sign, and leave the Fermi level within 0.5 eV of the gap.", "Doping only moves the Fermi level in the static crystal's bands, which is crude at 10²¹ per cm³. Phonon drag and polarons are left out, and whether the crystal can be so doped or so heated isn't calculated.", "The remaining notes are on the crystal's structure and ground state.", "The gap in r²SCAN is typically 20 to 30% too narrow, by our tests."], "caution": "Some of these results are doubtful; see the notes after them.", "values": {"net_doping_per_cm3": [1e+18, 1e+19, 1e+20, 1e+21], "seebeck_coefficient_microvolt_per_K": {"300 K": [-623, -425, -228, -62], "600 K": [-689, -490, -293, -103], "900 K": [-723, -524, -326, -129]}, "seebeck_coefficient_with_scattering_by_density_of_states_microvolt_per_K": {"300 K": [-594, -397, -205, -25], "600 K": [-656, -457, -259, -62], "900 K": [-688, -490, -291, -91]}, "seebeck_coefficient_by_axis_microvolt_per_K": {"best conducting": {"300 K": [-623, -425, -228, -58], "600 K": [-685, -487, -289, -97], "900 K": [-718, -520, -321, -123]}, "second": {"300 K": [-623, -425, -228, -59], "600 K": [-686, -488, -290, -98], "900 K": [-718, -520, -321, -123]}, "third": {"300 K": [-630, -433, -247, -170], "600 K": [-790, -592, -397, -204], "900 K": [-814, -616, -417, -208]}}, "conductivity_over_relaxation_time_1e18_per_ohm_m_s": {"300 K": [0.016, 0.16, 1.5, 13], "600 K": [0.013, 0.13, 1.3, 11], "900 K": [0.011, 0.11, 1.1, 8.7]}, "conductivity_over_relaxation_time_by_axis_1e18_per_ohm_m_s": {"best conducting": {"300 K": [0.028, 0.28, 2.7, 23], "600 K": [0.023, 0.23, 2.3, 19], "900 K": [0.018, 0.18, 1.8, 15]}, "second": {"300 K": [0.018, 0.18, 1.8, 15], "600 K": [0.015, 0.15, 1.5, 12], "900 K": [0.012, 0.12, 1.2, 9.7]}, "third": {"300 K": [0.00091, 0.0091, 0.087, 1.3], "600 K": [0.0013, 0.013, 0.13, 1.8], "900 K": [0.0016, 0.016, 0.16, 1.9]}}, "fermi_level_above_the_conduction_band_bottom_eV": {"300 K": [-0.13, -0.07, 0.0, 0.12], "600 K": [-0.31, -0.19, -0.06, 0.1], "900 K": [-0.51, -0.33, -0.15, 0.07]}, "conductivity_mass_in_electron_masses": {"300 K": [1.8, 1.8, 1.8, 2.2], "600 K": [2.1, 2.1, 2.1, 2.6], "900 K": [2.6, 2.6, 2.7, 3.2]}, "seebeck_mass_in_electron_masses": {"300 K": [2.7, 2.7, 2.6, 2.1], "600 K": [2.3, 2.3, 2.2, 1.9], "900 K": [2.0, 2.0, 1.9, 1.7]}, "highest_power_factor_over_relaxation_time_1e10_W_per_m_K2_s": {"300 K": 8.9, "600 K": 15, "900 K": 17}, "doping_at_that_power_factor_per_cm3": {"300 K": 2e+20, "600 K": 4e+20, "900 K": 5e+20}, "seebeck_coefficient_at_that_power_factor_microvolt_per_K": {"300 K": -168, "600 K": -180, "900 K": -191}, "gap_of_these_bands_eV": 4.37}, "structure": {"cell": {"a": 6.545, "b": 6.63, "c": 6.856, "alpha": 99.53, "beta": 97.07, "gamma": 100.71}, "sites": [["La", "2i", 0.2941, 0.1359, 0.6011], ["La", "2i", 0.3801, 0.701, 0.871], ["Zr", "1a", 0, 0, 0], ["Zr", "2i", 0.1546, 0.5958, 0.3372], ["O", "2i", 0.006, 0.3111, 0.1427], ["O", "2i", 0.0803, 0.8875, 0.2807], ["O", "2i", 0.1611, 0.4363, 0.5769], ["O", "2i", 0.3059, 0.0599, 0.9381], ["O", "2i", 0.3943, 0.8055, 0.5568], ["O", "2i", 0.4108, 0.5848, 0.1891]], "relaxed_in": "r²SCAN", "starting_structure": "a guess, made by putting other elements into another crystal's structure, and relaxing or resizing it with learned potentials"}, "ground_state": {"method": "r²SCAN", "program": "dft", "energy_above_hull_meV_per_atom": 41, "magnetic_order": "none"}, "notes_on_the_results": {"notes": ["The bands have a gap of 4.37 eV, against a gap of 4.37 eV without spin–orbit coupling. r²SCAN puts empty f bands too low and filled ones too high, so these results would be unreliable if the narrow f bands of La lay near a band edge, which this calculation doesn't tell.", "Within 0.3 eV of their bottom, the conduction bands have minima at Γ (one valley) and at the zone-boundary point k = (0.5, −0.5, 0.5) (one valley, 0.13 eV higher). Here k is in the reciprocal axes of the conventional cell. Valleys with a barrier of under 15 meV between them count as one.", "The values without an axis are for grains of all orientations side by side. In so low a symmetry the axes are the conductivity's principal ones, which are found anew at each doping and temperature. It can conduct under 5% as well along the third as it does at best, so the coefficient there is of little use.", "The remaining notes are on the crystal's structure and ground state.", "Learned potentials relaxed some other structures of this formula and put them higher, and DFT didn't calculate them, so one may still be lower."], "on_the_method": {"known_error": "In our only tests with gaps over 1 eV in r²SCAN, on three oxides and TiCoSb, whose gaps reach 2.2 eV, it fell short of all 14 measured coefficients, typically by a third."}}, "run_times": {"this_property": ["r²SCAN+SOC single point with band energies, 3 runs (19 atoms, 36 k-points): from 44 s (bands at 76 k-points) to 70 s (bands at 139 k-points) on 16 vCPUs (AMD EPYC), summing to 3.0 min.", "BoltzTraP2, band interpolation and Boltzmann transport (19 atoms, 22 bands, 314 irreducible k-points): 11 s on 4 vCPUs (Intel Xeon).", "BoltzTraP2, band interpolation and search for valleys (19 atoms, 22 bands, 314 irreducible k-points): 4 s on 4 vCPUs (Intel Xeon).", "Together these used 50 vCPU-minutes."]}}